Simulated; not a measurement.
{"formula": "InAl2P3", "space_group": "Cc", "property": "surface energy and band edges", "of": {"face": "(0 1 0)", "termination": "InAlP, with P at 0.11 Å beneath it as cut"}, "method": {"name": "r²SCAN on a slab, with HSE06 for the band edges that are marked so", "program": "dft", "known_error": "In our tests on ten faces, ionisation energies were on average 0.4 eV off in HSE06 and 0.8 in r²SCAN, and up to 1.1 and 1.7 too low (MgO), and seven faces' affinities 0.3 and 0.4 eV off on average, and up to 0.9 and 1.2; the surface energy is untested."}, "notes": ["The band edges are the crystal's own, and leave out the face's states in the gap.", "The cut breaks 4.5 Al–P (2.38 Å) and 4.5 In–P (2.55 Å) bonds per nm², for the two new faces together.", "The slab is bare and stoichiometric. A learned potential (PET-OMat) chose its cut and starting positions, from which r²SCAN relaxed it, with its middle held. A reconstruction may have been missed.", "The remaining notes are on the crystal's structure and ground state.", "The gap in r²SCAN is typically 20 to 30% too narrow, by our tests."], "values": {"surface_energy_J_per_m2": 0.89, "ionisation_energy_eV": 5.74, "electron_affinity_eV": 3.78, "ionisation_energy_hse06_eV": 5.98, "electron_affinity_hse06_eV": 3.66, "gap_at_face_eV": 1.62, "empty_surface_states_below_conduction_bottom_eV": 0.33, "tensile_surface_stress_averaged_over_directions_N_per_m": 0.4, "outer_atoms_move_out_from_slab_middle_A": {"In": -0.4, "Al": -0.49, "P": 0.16}}, "structure": {"cell": {"a": 6.87, "b": 11.917, "c": 6.865, "beta": 109.34}, "sites": [["In", "4a", 0, 0.0863, 0], ["Al", "4a", 0.0002, 0.4172, 1], ["Al", "4a", 0.0007, 0.2535, 0.5006], ["P", "4a", 0.1067, 0.4179, 0.3672], ["P", "4a", 0.1331, 0.2609, 0.869], ["P", "4a", 0.137, 0.093, 0.3906]], "relaxed_in": "r²SCAN", "starting_structure": "a calculated one from the Alexandria database", "slab": {"atoms": 36, "thickness_A": 17.9, "surface_cell": {"a": 6.87, "b": 6.87, "gamma": 109.3}}}, "ground_state": {"method": "r²SCAN", "program": "dft", "energy_above_hull_meV_per_atom": 3, "magnetic_order": "none"}, "run_times": {"this_property": ["The learned potential PET-OMat, first guess at the structure, which DFT may not use (12 atoms): 7 s on 4 vCPUs (Intel Xeon).", "The learned potential PET-OMat, screening and relaxations of candidate slabs, 5 runs (at most 128 atoms): from 31 s (1 face) to 5.4 min (14 faces) on 16 vCPUs (AMD EPYC), summing to 9.3 min.", "r²SCAN relaxation in a fixed cell (24 atoms, 9 k-points, cell with vacuum, 5 steps): 23 s on 4 vCPUs (AMD EPYC 9R45).", "r²SCAN relaxation in a fixed cell, 2 runs (cell with vacuum, 5 steps): 21 s (36 atoms, 9 k-points) and 65 s (108 atoms, 4 k-points) on 16 vCPUs (AMD EPYC).", "r²SCAN relaxation in a fixed cell (72 atoms, 4 k-points, cell with vacuum, 5 steps): 4 s on one H100 GPU.", "r²SCAN single point, 10 runs: from 7 s (12 atoms, 36 k-points) to 90 s (72 atoms, 4 k-points, cell with vacuum) on 4 vCPUs, summing to 3.9 min.", "r²SCAN single point, 17 runs: from 14 s (36 atoms, 9 k-points, cell with vacuum) to 2.2 min (72 atoms, 32 k-points, cell with vacuum) on 16 vCPUs (AMD EPYC), summing to 14 min.", "r²SCAN single point with band energies, 2 runs (cell with vacuum): 38 s (36 atoms, 9 k-points, bands at 20 k-points) and 1.8 min (108 atoms, 4 k-points, bands at 12 k-points) on 16 vCPUs (AMD EPYC).", "r²SCAN single point with band energies, 2 runs (12 atoms, bands at 1 k-point): 8 s (36 k-points) and 8 s (3×3×3 k-mesh) on 4 vCPUs (AMD EPYC).", "HSE06 single point (12 atoms, 36 k-points): 14 s on 16 vCPUs (AMD EPYC).", "HSE06 single point, 2 runs (4 k-points, cell with vacuum): 99 s (24 atoms) and 50 min (72 atoms) on 16 vCPUs (AMD EPYC).", "Together these used 21 vCPU-hours and 4 s of an H100.", "These runs were for 8 cuts of its faces together."]}}